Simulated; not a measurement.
{"formula": "ErP5O14", "space_group": "Pnma", "property": "Bader charges", "method": {"name": "r²SCAN, with Bader's analysis of the density", "program": "our DFT code", "known_error": "In our tests on ten compounds of lanthanides with 4f in the core, our DFT code's charge on the lanthanide was 0.03 to 0.08 e higher than VASP's, and no other element's differed by more."}, "notes": ["Sites are numbered by element in the order of the structure's list, and are given only where an element's atoms differ by 0.05 e or more.", "A Bader charge is not an oxidation state: in a salt it's usually smaller, and in an alloy it also counts how the atoms share the space.", "Our own script averages the atoms' charges, and gives any maximum of the density on a bond between two like atoms of a non-metal or metalloid to those atoms.", "The remaining notes are on the crystal's structure and ground state.", "Er is calculated as trivalent, with its 4f electrons held in the core, so their moment and levels are left out. Its PAW file is pslibrary's, regenerated with an added f projector that was set by agreement with VASP.", "The gap in r²SCAN is usually too narrow, but the 4f levels that are left out, above all Pr's and Tb's, can really lie inside a wide gap, and make the real one narrower still."], "values": {"mean_charges_e": {"Er": 2.42, "P": 3.88, "O": -1.56}, "charges_of_unlike_sites_e": {"O1": -1.54, "O2": -1.54, "O3": -1.53, "O4": -1.59, "O5": -1.6, "O6": -1.54, "O7": -1.6, "O8": -1.52}, "mean_basin_volumes_Å3": {"Er": 12.4, "P": 2.8, "O": 15.4}}, "structure": {"cell": {"a": 8.698, "b": 12.67, "c": 8.932}, "sites": [["Er", "4c", 0.0195, 0.25, 0.0564], ["P", "4c", 0.4276, 0.25, 0.0074], ["P", "8d", 0.0089, 0.5818, 0.2974], ["P", "8d", 0.2429, 0.5697, 0.7736], ["O", "4c", 0.2709, 0.25, 0.9419], ["O", "4c", 0.4593, 0.25, 0.1691], ["O", "8d", 0.0056, 0.6357, 0.1525], ["O", "8d", 0.0256, 0.1529, 0.5638], ["O", "8d", 0.112, 0.5079, 0.6799], ["O", "8d", 0.1561, 0.1193, 0.1607], ["O", "8d", 0.1658, 0.5296, 0.3438], ["O", "8d", 0.1731, 0.6293, 0.898]], "relaxed_in": "r²SCAN", "starting_structure": "a calculated one from the Materials Project"}, "ground_state": {"method": "r²SCAN", "program": "our DFT code", "energy_above_hull_meV_per_atom": 0, "magnetic_order_without_4f_moments": "none"}, "run_times": {"this_property": ["Our DFT code, r²SCAN single point with Bader charges (80 atoms, 36 k-points): 2.3 min on 16 vCPUs (Intel Xeon)."]}}